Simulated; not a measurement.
{"formula": "C8H12I2N4Se2", "space_group": "P-1", "property": "electric field gradients and quadrupole couplings", "method": {"name": "r²SCAN+rVV10", "program": "dft", "known_error": "In our tests on 74 crystals, 83 quadrupole couplings of various elements lay typically 10% from the measured ones, and within 25% four times in five, though small ones can be far off."}, "notes": ["The gradients are for atoms at rest. Vzz is the tensor's principal value of largest size. A coupling is the size of eQVzz/h, for the isotope's tabulated quadrupole moment Q (Stone, IAEA, INDC(NDS)-0833, 2021). A site's number counts its element's sites in the structure's order.", "Spin–orbit coupling is left out, which can move the gradients at and beside I. In our tests it moved some heavy elements' by next to nothing, and Bi's in Bi₂Se₃ by over half.", "Our tests had no ²H, and no ¹⁴N in a molecule. Where water or a CH₃, NH₃ or NH₄ group turns, a measured coupling is an average, and can be far smaller.", "The remaining notes are on the crystal's structure and ground state.", "In a crystal of molecules, the gap in r²SCAN+rVV10 was typically 35 to 45% narrower than by G₀W₀ in our tests.", "With spin–orbit coupling a gap in r²SCAN+rVV10 is usually too narrow, so it needn't be nearer the real one than the gap without."], "structure": {"cell": {"a": 6.63, "b": 10.322, "c": 11.91, "alpha": 68.14, "beta": 82.38, "gamma": 79.03}, "sites": [["C", "2i", 0.0182, 0.0638, 0.3022], ["C", "2i", 0.0151, 0.4648, 0.7262], ["C", "2i", 0.0988, 0.0668, 0.7789], ["C", "2i", 0.1433, 0.5665, 0.858], ["C", "2i", 0.1602, 0.0452, 0.2134], ["C", "2i", 0.2191, 0.3988, 0.1991], ["C", "2i", 0.3138, 0.4391, 0.2728], ["C", "2i", 0.3189, 0.0203, 0.6085], ["H", "2i", 0.0151, 0.1195, 0.3633], ["H", "2i", 0.0714, 0.6055, 0.9291], ["H", "2i", 0.1613, 0.924, 0.1018], ["H", "2i", 0.1897, 0.5724, 0.374], ["H", "2i", 0.2518, 0.4699, 0.8953], ["H", "2i", 0.2249, 0.648, 0.7915], ["H", "2i", 0.2815, 0.3373, 0.1429], ["H", "2i", 0.3066, 0.0815, 0.18], ["H", "2i", 0.3447, 0.9316, 0.577], ["H", "2i", 0.2901, 0.12, 0.5323], ["H", "2i", 0.4708, 0.417, 0.2969], ["H", "2i", 0.4518, 1.0218, 0.6526], ["N", "2i", 0.016, 0.46, 0.2001], ["N", "2i", 0.0849, 0.9638, 0.166], ["N", "2i", 0.1406, 0.006, 0.6945], ["N", "2i", 0.1667, 0.5228, 0.3171], ["Se", "2i", 0.2684, 0.3773, 0.675], ["Se", "2i", 0.281, 0.1461, 0.8353], ["I", "2i", 0.2508, 0.7128, 0.4931], ["I", "2i", 0.3775, 0.7735, 0.9955]], "relaxed_in": "r²SCAN+rVV10", "starting_structure": "a measured one from the Crystallography Open Database"}, "values": {"sites": {"C1": {"Vzz_1e21_V_per_m2": -2.52, "asymmetry": 0.45}, "C2": {"Vzz_1e21_V_per_m2": -0.75, "asymmetry": 0.73}, "C3": {"Vzz_1e21_V_per_m2": -0.83, "asymmetry": 0.55}, "C4": {"Vzz_1e21_V_per_m2": 4.0, "asymmetry": 0.09}, "C5": {"Vzz_1e21_V_per_m2": -2.63, "asymmetry": 0.19}, "C6": {"Vzz_1e21_V_per_m2": -2.6, "asymmetry": 0.47}, "C7": {"Vzz_1e21_V_per_m2": -2.71, "asymmetry": 0.16}, "C8": {"Vzz_1e21_V_per_m2": 3.92, "asymmetry": 0.11}, "H1": {"Vzz_1e21_V_per_m2": 2.84, "asymmetry": 0.1, "isotope": "2H", "quadrupole_coupling_size_MHz": 0.196, "highest_NQR_line_MHz": 0.152}, "H2": {"Vzz_1e21_V_per_m2": 2.77, "asymmetry": 0.08, "isotope": "2H", "quadrupole_coupling_size_MHz": 0.192, "highest_NQR_line_MHz": 0.147}, "H3": {"Vzz_1e21_V_per_m2": 2.86, "asymmetry": 0.15, "isotope": "2H", "quadrupole_coupling_size_MHz": 0.198, "highest_NQR_line_MHz": 0.156}, "H4": {"Vzz_1e21_V_per_m2": 2.9, "asymmetry": 0.15, "isotope": "2H", "quadrupole_coupling_size_MHz": 0.2, "highest_NQR_line_MHz": 0.158}, "H5": {"Vzz_1e21_V_per_m2": 2.65, "asymmetry": 0.07, "isotope": "2H", "quadrupole_coupling_size_MHz": 0.183, "highest_NQR_line_MHz": 0.141}, "H6": {"Vzz_1e21_V_per_m2": 2.74, "asymmetry": 0.06, "isotope": "2H", "quadrupole_coupling_size_MHz": 0.189, "highest_NQR_line_MHz": 0.145}, "H7": {"Vzz_1e21_V_per_m2": 2.82, "asymmetry": 0.1, "isotope": "2H", "quadrupole_coupling_size_MHz": 0.195, "highest_NQR_line_MHz": 0.151}, "H8": {"Vzz_1e21_V_per_m2": 2.79, "asymmetry": 0.09, "isotope": "2H", "quadrupole_coupling_size_MHz": 0.193, "highest_NQR_line_MHz": 0.149}, "H9": {"Vzz_1e21_V_per_m2": 2.66, "asymmetry": 0.1, "isotope": "2H", "quadrupole_coupling_size_MHz": 0.184, "highest_NQR_line_MHz": 0.142}, "H10": {"Vzz_1e21_V_per_m2": 2.7, "asymmetry": 0.08, "isotope": "2H", "quadrupole_coupling_size_MHz": 0.186, "highest_NQR_line_MHz": 0.143}, "H11": {"Vzz_1e21_V_per_m2": 2.9, "asymmetry": 0.1, "isotope": "2H", "quadrupole_coupling_size_MHz": 0.2, "highest_NQR_line_MHz": 0.155}, "H12": {"Vzz_1e21_V_per_m2": 2.73, "asymmetry": 0.08, "isotope": "2H", "quadrupole_coupling_size_MHz": 0.189, "highest_NQR_line_MHz": 0.146}, "N1": {"Vzz_1e21_V_per_m2": -4.48, "asymmetry": 0.11, "isotope": "14N", "quadrupole_coupling_size_MHz": 2.22, "highest_NQR_line_MHz": 1.72}, "N2": {"Vzz_1e21_V_per_m2": -3.52, "asymmetry": 0.72, "isotope": "14N", "quadrupole_coupling_size_MHz": 1.74, "highest_NQR_line_MHz": 1.62}, "N3": {"Vzz_1e21_V_per_m2": -4.67, "asymmetry": 0.06, "isotope": "14N", "quadrupole_coupling_size_MHz": 2.31, "highest_NQR_line_MHz": 1.77}, "N4": {"Vzz_1e21_V_per_m2": -3.56, "asymmetry": 0.7, "isotope": "14N", "quadrupole_coupling_size_MHz": 1.76, "highest_NQR_line_MHz": 1.63}, "Se1": {"Vzz_1e21_V_per_m2": -70.1, "asymmetry": 0.27}, "Se2": {"Vzz_1e21_V_per_m2": -67.0, "asymmetry": 0.32}, "I1": {"Vzz_1e21_V_per_m2": 10.2, "asymmetry": 0.75, "Vzz_axis": "at 59° to the line to its nearest atom, an H", "isotope": "127I", "quadrupole_coupling_size_MHz": 170, "highest_NQR_line_MHz": 47.0}, "I2": {"Vzz_1e21_V_per_m2": 7.96, "asymmetry": 0.34, "Vzz_axis": "at 29° to the line to its nearest atom, an H", "isotope": "127I", "quadrupole_coupling_size_MHz": 132, "highest_NQR_line_MHz": 38.9}}}, "ground_state": {"method": "r²SCAN+rVV10", "program": "dft", "energy_above_hull_meV_per_atom": 210, "magnetic_order": "none"}, "notes_on_the_results": {"notes": ["By Löwdin's projections, I1's p orbital along the axis of Vzz holds 1.81 electrons, and the two across it 1.90 each on average; I2's p orbital along the axis of Vzz holds 1.84 electrons, and the two across it 1.91 each on average. These counts move charge from anions to cations, so they compare only between sites with like neighbours, and to about 0.03 electron. In our tests an imbalance of under 0.2 electron followed the gradient poorly."]}, "run_times": {"this_property": ["r²SCAN+rVV10 single point with electric field gradients (56 atoms, 72 k-points): 21 s on 16 vCPUs (AMD EPYC).", "r²SCAN+rVV10 single point (56 atoms, 72 k-points): 45 s on 16 vCPUs (AMD EPYC).", "Together these used 18 vCPU-minutes."]}}